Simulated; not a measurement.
{"material": "amorphous Al₀.₈Sm₀.₂O₁.₅ on 4H-SiC", "family": "amorphous insulators on GaN and silicon carbide", "design": {"channel": "4H-SiC", "host": "Al", "guest": "Sm", "share": 0.2, "nitrogen": 0}, "what": "one periodic stack of amorphous Al₀.₈Sm₀.₂O₁.₅ and 4H-SiC(0001), with two interfaces", "formula": "Al35Sm9C120H24O78Si120", "method": "Quenched from the melt with the learned potential PET-MAD, and partly relaxed in r²SCAN (our DFT code) with the channel's inner planes held. The barriers use this stack's line-up, HSE06 edges for the channel, and dielectric-dependent PBE0 edges for the vibrating glass. The channel is two mirrored halves, whose backs are capped with hydrogen and face each other across a gap.", "check_against_measurements": {"summary": "Barriers for holes were compared with 18 photoemission values from three groups, mostly of simple oxides on GaN. A change of insulator within one group's values was 0.63 eV off, against 1.03 eV for predicting no change, but among the metal oxides alone it was hardly better than predicting no change. Barriers for electrons failed the same check (1.6 eV off, no better than no change), and oxynitrides, the interface's own dipole and the other properties are unchecked.", "properties": {"barrier for holes": {"bar": "missed, with an error in a change of 0.63 eV, where 0.5 was allowed and predicting no change gives 1.03", "least_change_taken_as_resolved": "0.65 eV"}}, "failed": {"barrier for electrons": "an error in a change of 1.63 eV, against a bar of 0.50 and 1.60 for predicting no change"}}, "known_limit": "Against 12 measured cases on GaN and SiC, ten of this method's conduction edges were within about 0.8 eV, as often high as low. MgO's was about 3 eV too low, and that of an oxide of Al and Ti 1.5 eV too high. So a change in the barrier for electrons between insulators was no better than predicting none. Where our DFT code holds a lanthanide's 4f shell in the core, it uses pslibrary's PAW files with an added f projector. That projector was set by agreement with VASP, so a repeat in VASP isn't wholly independent.", "caveats": ["The learned potential treated Sm as Y. DFT has Sm with its 4f shell in the core, so the edges leave out any 4f levels.", "By our own rule, a cell is partly crystallised if its cations' strongest Bragg peak is over half a perfect crystal's. Glassy ones have 0.15 to 0.4 of it, and some lie between.", "The hybrid's gaps of these glasses can miss those of real films by about 2 eV either way. Silica's is 9.9 eV against a measured 8.9 (Afanas'ev and Stesmans, 2000), and MgO's barriers on GaN are 2.3 eV for holes and 0.1 for electrons, against a measured 1.2 and 2.8 (Supardan and colleagues, 2019)."], "against_photoemission": "This very pair wasn't compared. In the check's Al₂O₃ on 4H-SiC, the insulator's conduction edge over the channel's valence edge is 0.82 eV below one group's measured value, and the barrier for holes is 0.71 eV above one group's measured value. This design may miss by another amount.", "quench_ps": 13.8, "partly_crystallised": false, "strongest_bragg_peak_of_the_cations": 0.185, "barriers_ev": {"electrons": 0.685, "holes": 2.945}, "r2scan_gap_at_one_k_point_ev": 3.017, "largest_force_left_ev_angstrom": 0.045, "structure_from_learned_potential": {"lattice_angstrom": [[9.228, 5.328, 0.0], [-9.228, 5.328, 0.0], [0.0, 0.0, 44.756]], "sites_fractional": [["Si", 0.9949, 0.5026, 0.6128], ["Si", 0.1599, 0.8325, 0.6133], ["Si", 0.9975, 0.0003, 0.6126], ["Si", 0.1643, 0.3341, 0.6126], ["Si", 0.3247, 0.6603, 0.6162], ["Si", 0.3277, 0.1675, 0.6109], ["Si", 0.4983, 0.4992, 0.6138], ["Si", 0.664, 0.8305, 0.6132], ["Si", 0.4991, 0.9996, 0.6125], ["Si", 0.664, 0.3337, 0.6113], ["Si", 0.8324, 0.669, 0.6111], ["Si", 0.8322, 0.1691, 0.6114], ["C", 0.1635, 0.6661, 0.5997], ["C", 0.3306, 0.9995, 0.5994], ["C", 0.1626, 0.1671, 0.5974], ["C", 0.332, 0.5004, 0.5996], ["C", 0.4946, 0.8289, 0.6004], ["C", 0.4973, 0.3329, 0.5985], ["C", 0.664, 0.6658, 0.5985], ["C", 0.8298, 0.9999, 0.5991], ["C", 0.6645, 0.1665, 0.5977], ["C", 0.8306, 0.5005, 0.5978], ["C", 0.9976, 0.8352, 0.5976], ["C", 0.9984, 0.3372, 0.5989], ["Si", 0.1663, 0.6662, 0.5568], ["Si", 0.3326, 0.9996, 0.5565], ["Si", 0.1659, 0.1667, 0.5558], ["Si", 0.3334, 0.5006, 0.5569], ["Si", 0.4984, 0.8317, 0.557], ["Si", 0.4995, 0.3336, 0.5561], ["Si", 0.6659, 0.6666, 0.5562], ["Si", 0.8326, 0.9997, 0.5564], ["Si", 0.6661, 0.1664, 0.5558], ["Si", 0.8332, 0.5001, 0.5558], ["Si", 0.9998, 0.834, 0.5559], ["Si", 1.0, 0.3345, 0.5562], ["C", 0.1667, 0.5, 0.5421], ["C", 0.3333, 0.8333, 0.5421], ["C", 0.1667, 1.0, 0.5421], ["C", 0.3333, 0.3333, 0.5421], ["C", 0.5, 0.6667, 0.5421], ["C", 0.5, 0.1667, 0.5421], ["C", 0.6667, 0.5, 0.5421], ["C", 0.8333, 0.8333, 0.5421], ["C", 0.6667, 1.0, 0.5421], ["C", 0.8333, 0.3333, 0.5421], ["C", 0.0, 0.6667, 0.5421], ["C", 0.0, 0.1667, 0.5421], ["Si", 0.1667, 0.5, 0.4998], ["Si", 0.3333, 0.8333, 0.4998], ["Si", 0.1667, 1.0, 0.4998], ["Si", 0.3333, 0.3333, 0.4998], ["Si", 0.5, 0.6667, 0.4998], ["Si", 0.5, 0.1667, 0.4998], ["Si", 0.6667, 0.5, 0.4998], ["Si", 0.8333, 0.8333, 0.4998], ["Si", 0.6667, 1.0, 0.4998], ["Si", 0.8333, 0.3333, 0.4998], ["Si", 0.0, 0.6667, 0.4998], ["Si", 0.0, 0.1667, 0.4998], ["C", 0.1667, 0.6667, 0.4857], ["C", 0.3333, 0.0, 0.4857], ["C", 0.1667, 0.1667, 0.4857], ["C", 0.3333, 0.5, 0.4857], ["C", 0.5, 0.8333, 0.4857], ["C", 0.5, 0.3333, 0.4857], ["C", 0.6667, 0.6667, 0.4857], ["C", 0.8333, 0.0, 0.4857], ["C", 0.6667, 0.1667, 0.4857], ["C", 0.8333, 0.5, 0.4857], ["C", 0.0, 0.8333, 0.4857], ["C", 0.0, 0.3333, 0.4857], ["Si", 0.1667, 0.6667, 0.4435], ["Si", 0.3333, 0.0, 0.4435], ["Si", 0.1667, 0.1667, 0.4435], ["Si", 0.3333, 0.5, 0.4435], ["Si", 0.5, 0.8333, 0.4435], ["Si", 0.5, 0.3333, 0.4435], ["Si", 0.6667, 0.6667, 0.4435], ["Si", 0.8333, 0.0, 0.4435], ["Si", 0.6667, 0.1667, 0.4435], ["Si", 0.8333, 0.5, 0.4435], ["Si", 0.0, 0.8333, 0.4435], ["Si", 0.0, 0.3333, 0.4435], ["C", 1.0, 0.5, 0.4296], ["C", 0.1667, 0.8333, 0.4296], ["C", 0.0, 0.0, 0.4296], ["C", 0.1667, 0.3333, 0.4296], ["C", 0.3333, 0.6667, 0.4296], ["C", 0.3333, 0.1667, 0.4296], ["C", 0.5, 0.5, 0.4296], ["C", 0.6667, 0.8333, 0.4296], ["C", 0.5, 1.0, 0.4296], ["C", 0.6667, 0.3333, 0.4296], ["C", 0.8333, 0.6667, 0.4296], ["C", 0.8333, 0.1667, 0.4296], ["Si", 1.0, 0.5, 0.3873], ["Si", 0.1667, 0.8333, 0.3873], ["Si", 0.0, 0.0, 0.3873], ["Si", 0.1667, 0.3333, 0.3873], ["Si", 0.3333, 0.6667, 0.3873], ["Si", 0.3333, 0.1667, 0.3873], ["Si", 0.5, 0.5, 0.3873], ["Si", 0.6667, 0.8333, 0.3873], ["Si", 0.5, 1.0, 0.3873], ["Si", 0.6667, 0.3333, 0.3873], ["Si", 0.8333, 0.6667, 0.3873], ["Si", 0.8333, 0.1667, 0.3873], ["C", 0.1667, 0.6667, 0.3732], ["C", 0.3333, 0.0, 0.3732], ["C", 0.1667, 0.1667, 0.3732], ["C", 0.3333, 0.5, 0.3732], ["C", 0.5, 0.8333, 0.3732], ["C", 0.5, 0.3333, 0.3732], ["C", 0.6667, 0.6667, 0.3732], ["C", 0.8333, 0.0, 0.3732], ["C", 0.6667, 0.1667, 0.3732], ["C", 0.8333, 0.5, 0.3732], ["C", 0.0, 0.8333, 0.3732], ["C", 0.0, 0.3333, 0.3732], ["H", 0.1667, 0.6667, 0.3493], ["H", 0.3333, 0.0, 0.3493], ["H", 0.1667, 0.1667, 0.3493], ["H", 0.3333, 0.5, 0.3493], ["H", 0.5, 0.8333, 0.3493], ["H", 0.5, 0.3333, 0.3493], ["H", 0.6667, 0.6667, 0.3493], ["H", 0.8333, 0.0, 0.3493], ["H", 0.6667, 0.1667, 0.3493], ["H", 0.8333, 0.5, 0.3493], ["H", 0.0, 0.8333, 0.3493], ["H", 0.0, 0.3333, 0.3493], ["Si", 0.0059, 0.5022, 0.0018], ["Si", 0.1662, 0.8306, 0.998], ["Si", 0.0025, 0.0051, 0.9983], ["Si", 0.1722, 0.3383, 0.0017], ["Si", 0.3366, 0.6689, 0.0009], ["Si", 0.3375, 0.1689, 0.0006], ["Si", 0.5028, 0.5022, 0.9997], ["Si", 0.6682, 0.8312, 0.9989], ["Si", 0.5009, 0.004, 0.9988], ["Si", 0.6692, 0.3334, 0.9997], ["Si", 0.8385, 0.668, 0.998], ["Si", 0.8379, 0.1728, 0.9995], ["C", 0.1708, 0.6685, 0.0146], ["C", 0.3324, 0.9991, 0.0133], ["C", 0.1693, 0.1691, 0.0136], ["C", 0.3382, 0.5034, 0.0148], ["C", 0.5033, 0.8362, 0.0128], ["C", 0.5044, 0.3368, 0.014], ["C", 0.6708, 0.6667, 0.0131], ["C", 0.8338, 0.0018, 0.0125], ["C", 0.6696, 0.1683, 0.0139], ["C", 0.8367, 0.5015, 0.0133], ["C", 0.0015, 0.8365, 0.0126], ["C", 0.0042, 0.3352, 0.0149], ["Si", 0.1676, 0.6674, 0.0565], ["Si", 0.3327, 0.9994, 0.0558], ["Si", 0.1668, 0.1665, 0.0562], ["Si", 0.3342, 0.5006, 0.0567], ["Si", 0.5007, 0.8342, 0.0558], ["Si", 0.5011, 0.3342, 0.0562], ["Si", 0.6677, 0.6666, 0.0558], ["Si", 0.833, 0.0, 0.0556], ["Si", 0.6671, 0.1667, 0.0561], ["Si", 0.8336, 0.5004, 0.056], ["Si", 0.0003, 0.8341, 0.0554], ["Si", 0.0005, 0.3335, 0.0568], ["C", 0.1667, 0.5, 0.0702], ["C", 0.3333, 0.8333, 0.0702], ["C", 0.1667, 1.0, 0.0702], ["C", 0.3333, 0.3333, 0.0702], ["C", 0.5, 0.6667, 0.0702], ["C", 0.5, 0.1667, 0.0702], ["C", 0.6667, 0.5, 0.0702], ["C", 0.8333, 0.8333, 0.0702], ["C", 0.6667, 1.0, 0.0702], ["C", 0.8333, 0.3333, 0.0702], ["C", 0.0, 0.6667, 0.0702], ["C", 0.0, 0.1667, 0.0702], ["Si", 0.1667, 0.5, 0.1125], ["Si", 0.3333, 0.8333, 0.1125], ["Si", 0.1667, 1.0, 0.1125], ["Si", 0.3333, 0.3333, 0.1125], ["Si", 0.5, 0.6667, 0.1125], ["Si", 0.5, 0.1667, 0.1125], ["Si", 0.6667, 0.5, 0.1125], ["Si", 0.8333, 0.8333, 0.1125], ["Si", 0.6667, 1.0, 0.1125], ["Si", 0.8333, 0.3333, 0.1125], ["Si", 0.0, 0.6667, 0.1125], ["Si", 0.0, 0.1667, 0.1125], ["C", 0.1667, 0.6667, 0.1266], ["C", 0.3333, 0.0, 0.1266], ["C", 0.1667, 0.1667, 0.1266], ["C", 0.3333, 0.5, 0.1266], ["C", 0.5, 0.8333, 0.1266], ["C", 0.5, 0.3333, 0.1266], ["C", 0.6667, 0.6667, 0.1266], ["C", 0.8333, 0.0, 0.1266], ["C", 0.6667, 0.1667, 0.1266], ["C", 0.8333, 0.5, 0.1266], ["C", 0.0, 0.8333, 0.1266], ["C", 0.0, 0.3333, 0.1266], ["Si", 0.1667, 0.6667, 0.1688], ["Si", 0.3333, 0.0, 0.1688], ["Si", 0.1667, 0.1667, 0.1688], ["Si", 0.3333, 0.5, 0.1688], ["Si", 0.5, 0.8333, 0.1688], ["Si", 0.5, 0.3333, 0.1688], ["Si", 0.6667, 0.6667, 0.1688], ["Si", 0.8333, 0.0, 0.1688], ["Si", 0.6667, 0.1667, 0.1688], ["Si", 0.8333, 0.5, 0.1688], ["Si", 0.0, 0.8333, 0.1688], ["Si", 0.0, 0.3333, 0.1688], ["C", 1.0, 0.5, 0.1827], ["C", 0.1667, 0.8333, 0.1827], ["C", 0.0, 0.0, 0.1827], ["C", 0.1667, 0.3333, 0.1827], ["C", 0.3333, 0.6667, 0.1827], ["C", 0.3333, 0.1667, 0.1827], ["C", 0.5, 0.5, 0.1827], ["C", 0.6667, 0.8333, 0.1827], ["C", 0.5, 1.0, 0.1827], ["C", 0.6667, 0.3333, 0.1827], ["C", 0.8333, 0.6667, 0.1827], ["C", 0.8333, 0.1667, 0.1827], ["Si", 1.0, 0.5, 0.225], ["Si", 0.1667, 0.8333, 0.225], ["Si", 0.0, 0.0, 0.225], ["Si", 0.1667, 0.3333, 0.225], ["Si", 0.3333, 0.6667, 0.225], ["Si", 0.3333, 0.1667, 0.225], ["Si", 0.5, 0.5, 0.225], ["Si", 0.6667, 0.8333, 0.225], ["Si", 0.5, 1.0, 0.225], ["Si", 0.6667, 0.3333, 0.225], ["Si", 0.8333, 0.6667, 0.225], ["Si", 0.8333, 0.1667, 0.225], ["C", 0.1667, 0.6667, 0.2391], ["C", 0.3333, 0.0, 0.2391], ["C", 0.1667, 0.1667, 0.2391], ["C", 0.3333, 0.5, 0.2391], ["C", 0.5, 0.8333, 0.2391], ["C", 0.5, 0.3333, 0.2391], ["C", 0.6667, 0.6667, 0.2391], ["C", 0.8333, 0.0, 0.2391], ["C", 0.6667, 0.1667, 0.2391], ["C", 0.8333, 0.5, 0.2391], ["C", 0.0, 0.8333, 0.2391], ["C", 0.0, 0.3333, 0.2391], ["H", 0.1667, 0.6667, 0.263], ["H", 0.3333, 0.0, 0.263], ["H", 0.1667, 0.1667, 0.263], ["H", 0.3333, 0.5, 0.263], ["H", 0.5, 0.8333, 0.263], ["H", 0.5, 0.3333, 0.263], ["H", 0.6667, 0.6667, 0.263], ["H", 0.8333, 0.0, 0.263], ["H", 0.6667, 0.1667, 0.263], ["H", 0.8333, 0.5, 0.263], ["H", 0.0, 0.8333, 0.263], ["H", 0.0, 0.3333, 0.263], ["O", 0.5741, 0.3519, 0.7766], ["O", 0.6495, 0.8225, 0.7139], ["O", 0.7837, 0.8002, 0.8759], ["Al", 0.0199, 0.4582, 0.892], ["Al", 0.771, 0.179, 0.848], ["Al", 0.0801, 0.4656, 0.8328], ["O", 0.844, 0.336, 0.7718], ["O", 0.4982, 0.8128, 0.7694], ["Al", 0.4773, 0.7799, 0.7305], ["O", 0.3023, 0.6396, 0.6527], ["O", 0.1887, 0.2065, 0.9207], ["O", 0.0011, 0.5783, 0.8298], ["Al", 0.6559, 0.9368, 0.7991], ["Al", 0.5064, 0.4648, 0.7617], ["O", 0.7674, 0.0251, 0.765], ["O", 0.3383, 0.6563, 0.9633], ["O", 0.2639, 0.0181, 0.7058], ["Al", 0.1083, 0.7666, 0.8364], ["Sm", 0.8588, 0.8432, 0.9256], ["O", 0.3574, 0.1903, 0.9645], ["O", 0.2419, 0.8686, 0.8089], ["O", 0.9333, 0.3367, 0.8583], ["O", 0.5809, 0.8206, 0.9099], ["O", 0.6719, 0.017, 0.8701], ["Al", 0.1566, 0.1686, 0.6638], ["O", 0.2357, 0.8013, 0.7538], ["O", 0.373, 0.4029, 0.8549], ["Al", 0.9951, 0.6451, 0.9403], ["Al", 0.3866, 0.8843, 0.7841], ["Al", 0.2263, 0.3687, 0.783], ["O", 0.5106, 0.5007, 0.65], ["O", 0.0088, 0.0143, 0.649], ["O", 0.9291, 0.6284, 0.7637], ["Sm", 0.422, 0.0371, 0.8481], ["O", 0.1814, 0.3512, 0.9644], ["O", 0.8614, 0.2034, 0.9629], ["Al", 0.2727, 0.8646, 0.7152], ["Al", 0.9955, 0.6839, 0.6709], ["Al", 0.3571, 0.3399, 0.9409], ["O", 0.8324, 0.1848, 0.6485], ["O", 0.6701, 0.3221, 0.9628], ["O", 0.9977, 0.0232, 0.9619], ["Al", 0.2874, 0.1396, 0.9022], ["Sm", 0.0795, 0.5456, 0.7509], ["Al", 0.2674, 0.2278, 0.8384], ["O", 0.4573, 0.2828, 0.9159], ["O", 0.4818, 0.069, 0.7698], ["O", 0.3154, 0.1729, 0.6483], ["O", 0.8506, 0.6659, 0.961], ["O", 0.2418, 0.0893, 0.7632], ["O", 0.0457, 0.3547, 0.9197], ["O", 0.323, 0.6189, 0.7195], ["O", 0.8801, 0.0889, 0.7099], ["Al", 0.3406, 0.5225, 0.8777], ["Sm", 0.0784, 0.8738, 0.7769], ["O", 0.7014, 0.8361, 0.8241], ["O", 0.1563, 0.638, 0.9167], ["Al", 0.6907, 0.0207, 0.9109], ["O", 0.8999, 0.8561, 0.7466], ["O", 0.9813, 0.8206, 0.8245], ["O", 0.4323, 0.5047, 0.7948], ["O", 0.385, 0.1843, 0.8194], ["Sm", 0.6764, 0.9982, 0.6796], ["Al", 0.495, 0.6818, 0.9407], ["O", 0.8156, 0.1253, 0.8146], ["Al", 0.4964, 0.1535, 0.9386], ["Sm", 0.4712, 0.1558, 0.6776], ["Al", 0.808, 0.9438, 0.7351], ["Al", 0.6363, 0.8309, 0.8674], ["O", 0.8672, 0.0526, 0.9162], ["O", 0.0218, 0.7866, 0.9128], ["O", 0.3408, 0.0086, 0.9125], ["O", 0.641, 0.5846, 0.738], ["O", 0.0533, 0.2752, 0.7572], ["O", 0.6856, 0.5774, 0.8299], ["Al", 0.2899, 0.1813, 0.7276], ["Al", 0.1805, 0.5104, 0.9418], ["O", 0.4823, 0.2668, 0.7195], ["Sm", 0.6474, 0.2342, 0.7423], ["O", 0.1373, 0.695, 0.6984], ["O", 0.1384, 0.8186, 0.649], ["O", 0.4969, 0.0175, 0.9631], ["O", 0.1825, 0.5187, 0.8662], ["Al", 0.0425, 0.2517, 0.7169], ["O", 0.1474, 0.7986, 0.9626], ["O", 0.1512, 0.4848, 0.7957], ["O", 0.6642, 0.1671, 0.9189], ["O", 0.6567, 0.8044, 0.9622], ["O", 0.8649, 0.6471, 0.7007], ["O", 0.8838, 0.4722, 0.9152], ["O", 0.6713, 0.3315, 0.6483], ["O", 0.4878, 0.5045, 0.9623], ["Al", 0.5053, 0.5478, 0.8308], ["O", 0.8411, 0.6715, 0.6477], ["O", 0.483, 0.6653, 0.8572], ["O", 0.9718, 0.5022, 0.6518], ["O", 0.67, 0.8274, 0.6502], ["O", 0.0154, 0.5039, 0.9646], ["Al", 0.0211, 0.1857, 0.9374], ["O", 0.1711, 0.2073, 0.7026], ["Al", 0.2014, 0.8238, 0.9057], ["Al", 0.2089, 0.5764, 0.687], ["Al", 0.4091, 0.1755, 0.7823], ["Sm", 0.7624, 0.4341, 0.8117], ["O", 0.1583, 0.3213, 0.6489], ["Al", 0.8296, 0.6682, 0.7379], ["Sm", 0.6663, 0.6497, 0.6795], ["O", 0.5077, 0.9385, 0.8171], ["O", 0.357, 0.5242, 0.9174], ["O", 0.4627, 0.9215, 0.7103], ["O", 0.2372, 0.0997, 0.8656], ["O", 0.3255, 0.3494, 0.7511], ["O", 0.2245, 0.8235, 0.8668], ["Al", 0.8084, 0.3173, 0.9397], ["Al", 0.8935, 0.2018, 0.78], ["O", 0.0539, 0.4139, 0.704], ["Al", 0.8091, 0.7659, 0.8384], ["Al", 0.8237, 0.3306, 0.6662], ["O", 0.512, 0.0096, 0.6492], ["O", 0.6533, 0.2436, 0.8396], ["O", 0.7133, 0.2269, 0.6965], ["O", 0.156, 0.2455, 0.8128]]}, "structure_after_r2scan": {"lattice_angstrom": [[9.228, 5.328, 0.0], [-9.228, 5.328, 0.0], [0.0, 0.0, 44.756]], "sites_fractional": [["Si", 0.9959, 0.5022, 0.6124], ["Si", 0.1605, 0.8318, 0.6133], ["Si", 0.9968, 0.9997, 0.6126], ["Si", 0.1645, 0.3333, 0.6124], ["Si", 0.3255, 0.6598, 0.6157], ["Si", 0.3266, 0.1659, 0.6106], ["Si", 0.4972, 0.4969, 0.6134], ["Si", 0.6635, 0.828, 0.6128], ["Si", 0.4998, 0.9979, 0.6121], ["Si", 0.6633, 0.333, 0.6104], ["Si", 0.8331, 0.6681, 0.6115], ["Si", 0.8329, 0.1695, 0.6106], ["C", 0.164, 0.666, 0.5995], ["C", 0.3309, 0.9985, 0.5994], ["C", 0.1619, 0.166, 0.5972], ["C", 0.3317, 0.4995, 0.5993], ["C", 0.4949, 0.8277, 0.5999], ["C", 0.4961, 0.3312, 0.5981], ["C", 0.6644, 0.6639, 0.5984], ["C", 0.8294, 0.999, 0.599], ["C", 0.6645, 0.1659, 0.5973], ["C", 0.831, 0.5001, 0.5977], ["C", 0.9978, 0.8347, 0.5978], ["C", 0.9996, 0.3371, 0.5984], ["Si", 0.1663, 0.6661, 0.5567], ["Si", 0.3326, 0.9993, 0.5565], ["Si", 0.1657, 0.1665, 0.5557], ["Si", 0.3333, 0.5003, 0.5568], ["Si", 0.4985, 0.8314, 0.5569], ["Si", 0.4992, 0.3331, 0.5559], ["Si", 0.6661, 0.6661, 0.5563], ["Si", 0.8325, 0.9995, 0.5563], ["Si", 0.6661, 0.1662, 0.5556], ["Si", 0.8333, 0.5002, 0.5557], ["Si", 0.9997, 0.8339, 0.5561], ["Si", 0.0004, 0.3347, 0.556], ["C", 0.1667, 0.5, 0.5421], ["C", 0.3333, 0.8333, 0.5421], ["C", 0.1667, 1.0, 0.5421], ["C", 0.3333, 0.3333, 0.5421], ["C", 0.5, 0.6667, 0.5421], ["C", 0.5, 0.1667, 0.5421], ["C", 0.6667, 0.5, 0.5421], ["C", 0.8333, 0.8333, 0.5421], ["C", 0.6667, 1.0, 0.5421], ["C", 0.8333, 0.3333, 0.5421], ["C", 0.0, 0.6667, 0.5421], ["C", 0.0, 0.1667, 0.5421], ["Si", 0.1667, 0.5, 0.4998], ["Si", 0.3333, 0.8333, 0.4998], ["Si", 0.1667, 1.0, 0.4998], ["Si", 0.3333, 0.3333, 0.4998], ["Si", 0.5, 0.6667, 0.4998], ["Si", 0.5, 0.1667, 0.4998], ["Si", 0.6667, 0.5, 0.4998], ["Si", 0.8333, 0.8333, 0.4998], ["Si", 0.6667, 1.0, 0.4998], ["Si", 0.8333, 0.3333, 0.4998], ["Si", 0.0, 0.6667, 0.4998], ["Si", 0.0, 0.1667, 0.4998], ["C", 0.1667, 0.6667, 0.4857], ["C", 0.3333, 0.0, 0.4857], ["C", 0.1667, 0.1667, 0.4857], ["C", 0.3333, 0.5, 0.4857], ["C", 0.5, 0.8333, 0.4857], ["C", 0.5, 0.3333, 0.4857], ["C", 0.6667, 0.6667, 0.4857], ["C", 0.8333, 0.0, 0.4857], ["C", 0.6667, 0.1667, 0.4857], ["C", 0.8333, 0.5, 0.4857], ["C", 0.0, 0.8333, 0.4857], ["C", 0.0, 0.3333, 0.4857], ["Si", 0.1667, 0.6667, 0.4435], ["Si", 0.3333, 0.0, 0.4435], ["Si", 0.1667, 0.1667, 0.4435], ["Si", 0.3333, 0.5, 0.4435], ["Si", 0.5, 0.8333, 0.4435], ["Si", 0.5, 0.3333, 0.4435], ["Si", 0.6667, 0.6667, 0.4435], ["Si", 0.8333, 0.0, 0.4435], ["Si", 0.6667, 0.1667, 0.4435], ["Si", 0.8333, 0.5, 0.4435], ["Si", 0.0, 0.8333, 0.4435], ["Si", 0.0, 0.3333, 0.4435], ["C", 1.0, 0.5, 0.4296], ["C", 0.1667, 0.8333, 0.4296], ["C", 0.0, 0.0, 0.4296], ["C", 0.1667, 0.3333, 0.4296], ["C", 0.3333, 0.6667, 0.4296], ["C", 0.3333, 0.1667, 0.4296], ["C", 0.5, 0.5, 0.4296], ["C", 0.6667, 0.8333, 0.4296], ["C", 0.5, 1.0, 0.4296], ["C", 0.6667, 0.3333, 0.4296], ["C", 0.8333, 0.6667, 0.4296], ["C", 0.8333, 0.1667, 0.4296], ["Si", 1.0, 0.5, 0.3873], ["Si", 0.1667, 0.8333, 0.3873], ["Si", 0.0, 0.0, 0.3873], ["Si", 0.1667, 0.3333, 0.3873], ["Si", 0.3333, 0.6667, 0.3873], ["Si", 0.3333, 0.1667, 0.3873], ["Si", 0.5, 0.5, 0.3873], ["Si", 0.6667, 0.8333, 0.3873], ["Si", 0.5, 1.0, 0.3873], ["Si", 0.6667, 0.3333, 0.3873], ["Si", 0.8333, 0.6667, 0.3873], ["Si", 0.8333, 0.1667, 0.3873], ["C", 0.1667, 0.6667, 0.3732], ["C", 0.3333, 0.0, 0.3732], ["C", 0.1667, 0.1667, 0.3732], ["C", 0.3333, 0.5, 0.3732], ["C", 0.5, 0.8333, 0.3732], ["C", 0.5, 0.3333, 0.3732], ["C", 0.6667, 0.6667, 0.3732], ["C", 0.8333, 0.0, 0.3732], ["C", 0.6667, 0.1667, 0.3732], ["C", 0.8333, 0.5, 0.3732], ["C", 0.0, 0.8333, 0.3732], ["C", 0.0, 0.3333, 0.3732], ["H", 0.1667, 0.6667, 0.3493], ["H", 0.3333, 0.0, 0.3493], ["H", 0.1667, 0.1667, 0.3493], ["H", 0.3333, 0.5, 0.3493], ["H", 0.5, 0.8333, 0.3493], ["H", 0.5, 0.3333, 0.3493], ["H", 0.6667, 0.6667, 0.3493], ["H", 0.8333, 0.0, 0.3493], ["H", 0.6667, 0.1667, 0.3493], ["H", 0.8333, 0.5, 0.3493], ["H", 0.0, 0.8333, 0.3493], ["H", 0.0, 0.3333, 0.3493], ["Si", 0.0047, 0.5, 0.0023], ["Si", 0.1658, 0.8291, 0.998], ["Si", 0.0018, 0.0041, 0.9988], ["Si", 0.1713, 0.3362, 0.0022], ["Si", 0.3354, 0.667, 0.0012], ["Si", 0.3368, 0.1676, 0.0007], ["Si", 0.5021, 0.5005, 0.0001], ["Si", 0.6669, 0.8295, 0.9994], ["Si", 0.5001, 0.0021, 0.9989], ["Si", 0.6681, 0.3315, 0.9999], ["Si", 0.8375, 0.6652, 0.9987], ["Si", 0.8365, 0.171, 0.9998], ["C", 0.1699, 0.6672, 0.0148], ["C", 0.3317, 0.9979, 0.0133], ["C", 0.1691, 0.1677, 0.0139], ["C", 0.3373, 0.5019, 0.015], ["C", 0.5022, 0.8347, 0.013], ["C", 0.5036, 0.3353, 0.0141], ["C", 0.6702, 0.6652, 0.0133], ["C", 0.8328, 0.0003, 0.0127], ["C", 0.6685, 0.1665, 0.0141], ["C", 0.8355, 0.4991, 0.0137], ["C", 0.0012, 0.8352, 0.0126], ["C", 0.0033, 0.3334, 0.0151], ["Si", 0.1675, 0.6672, 0.0565], ["Si", 0.3324, 0.9991, 0.0557], ["Si", 0.1668, 0.1662, 0.0562], ["Si", 0.3341, 0.5003, 0.0568], ["Si", 0.5004, 0.8339, 0.0558], ["Si", 0.501, 0.334, 0.0562], ["Si", 0.6676, 0.6662, 0.0559], ["Si", 0.8327, 0.9998, 0.0556], ["Si", 0.6669, 0.1664, 0.0561], ["Si", 0.8333, 0.4998, 0.0561], ["Si", 0.0003, 0.834, 0.0554], ["Si", 0.0003, 0.3331, 0.0568], ["C", 0.1667, 0.5, 0.0702], ["C", 0.3333, 0.8333, 0.0702], ["C", 0.1667, 1.0, 0.0702], ["C", 0.3333, 0.3333, 0.0702], ["C", 0.5, 0.6667, 0.0702], ["C", 0.5, 0.1667, 0.0702], ["C", 0.6667, 0.5, 0.0702], ["C", 0.8333, 0.8333, 0.0702], ["C", 0.6667, 1.0, 0.0702], ["C", 0.8333, 0.3333, 0.0702], ["C", 0.0, 0.6667, 0.0702], ["C", 0.0, 0.1667, 0.0702], ["Si", 0.1667, 0.5, 0.1125], ["Si", 0.3333, 0.8333, 0.1125], ["Si", 0.1667, 1.0, 0.1125], ["Si", 0.3333, 0.3333, 0.1125], ["Si", 0.5, 0.6667, 0.1125], ["Si", 0.5, 0.1667, 0.1125], ["Si", 0.6667, 0.5, 0.1125], ["Si", 0.8333, 0.8333, 0.1125], ["Si", 0.6667, 1.0, 0.1125], ["Si", 0.8333, 0.3333, 0.1125], ["Si", 0.0, 0.6667, 0.1125], ["Si", 0.0, 0.1667, 0.1125], ["C", 0.1667, 0.6667, 0.1266], ["C", 0.3333, 0.0, 0.1266], ["C", 0.1667, 0.1667, 0.1266], ["C", 0.3333, 0.5, 0.1266], ["C", 0.5, 0.8333, 0.1266], ["C", 0.5, 0.3333, 0.1266], ["C", 0.6667, 0.6667, 0.1266], ["C", 0.8333, 0.0, 0.1266], ["C", 0.6667, 0.1667, 0.1266], ["C", 0.8333, 0.5, 0.1266], ["C", 0.0, 0.8333, 0.1266], ["C", 0.0, 0.3333, 0.1266], ["Si", 0.1667, 0.6667, 0.1688], ["Si", 0.3333, 0.0, 0.1688], ["Si", 0.1667, 0.1667, 0.1688], ["Si", 0.3333, 0.5, 0.1688], ["Si", 0.5, 0.8333, 0.1688], ["Si", 0.5, 0.3333, 0.1688], ["Si", 0.6667, 0.6667, 0.1688], ["Si", 0.8333, 0.0, 0.1688], ["Si", 0.6667, 0.1667, 0.1688], ["Si", 0.8333, 0.5, 0.1688], ["Si", 0.0, 0.8333, 0.1688], ["Si", 0.0, 0.3333, 0.1688], ["C", 1.0, 0.5, 0.1827], ["C", 0.1667, 0.8333, 0.1827], ["C", 0.0, 0.0, 0.1827], ["C", 0.1667, 0.3333, 0.1827], ["C", 0.3333, 0.6667, 0.1827], ["C", 0.3333, 0.1667, 0.1827], ["C", 0.5, 0.5, 0.1827], ["C", 0.6667, 0.8333, 0.1827], ["C", 0.5, 1.0, 0.1827], ["C", 0.6667, 0.3333, 0.1827], ["C", 0.8333, 0.6667, 0.1827], ["C", 0.8333, 0.1667, 0.1827], ["Si", 1.0, 0.5, 0.225], ["Si", 0.1667, 0.8333, 0.225], ["Si", 0.0, 0.0, 0.225], ["Si", 0.1667, 0.3333, 0.225], ["Si", 0.3333, 0.6667, 0.225], ["Si", 0.3333, 0.1667, 0.225], ["Si", 0.5, 0.5, 0.225], ["Si", 0.6667, 0.8333, 0.225], ["Si", 0.5, 1.0, 0.225], ["Si", 0.6667, 0.3333, 0.225], ["Si", 0.8333, 0.6667, 0.225], ["Si", 0.8333, 0.1667, 0.225], ["C", 0.1667, 0.6667, 0.2391], ["C", 0.3333, 0.0, 0.2391], ["C", 0.1667, 0.1667, 0.2391], ["C", 0.3333, 0.5, 0.2391], ["C", 0.5, 0.8333, 0.2391], ["C", 0.5, 0.3333, 0.2391], ["C", 0.6667, 0.6667, 0.2391], ["C", 0.8333, 0.0, 0.2391], ["C", 0.6667, 0.1667, 0.2391], ["C", 0.8333, 0.5, 0.2391], ["C", 0.0, 0.8333, 0.2391], ["C", 0.0, 0.3333, 0.2391], ["H", 0.1667, 0.6667, 0.263], ["H", 0.3333, 0.0, 0.263], ["H", 0.1667, 0.1667, 0.263], ["H", 0.3333, 0.5, 0.263], ["H", 0.5, 0.8333, 0.263], ["H", 0.5, 0.3333, 0.263], ["H", 0.6667, 0.6667, 0.263], ["H", 0.8333, 0.0, 0.263], ["H", 0.6667, 0.1667, 0.263], ["H", 0.8333, 0.5, 0.263], ["H", 0.0, 0.8333, 0.263], ["H", 0.0, 0.3333, 0.263], ["O", 0.5777, 0.3478, 0.7773], ["O", 0.6613, 0.8277, 0.7151], ["O", 0.7804, 0.7938, 0.8771], ["Al", 0.0224, 0.4563, 0.893], ["Al", 0.7776, 0.1744, 0.8495], ["Al", 0.0886, 0.4646, 0.8343], ["O", 0.8553, 0.3319, 0.7734], ["O", 0.5084, 0.8142, 0.7706], ["Al", 0.4923, 0.7883, 0.7317], ["O", 0.3051, 0.6403, 0.6521], ["O", 0.1863, 0.2031, 0.9212], ["O", 0.013, 0.5781, 0.8305], ["Al", 0.6626, 0.9334, 0.8002], ["Al", 0.5113, 0.4608, 0.762], ["O", 0.7797, 0.0213, 0.7666], ["O", 0.3356, 0.6524, 0.9636], ["O", 0.2639, 0.0132, 0.7085], ["Al", 0.1146, 0.7642, 0.8387], ["Sm", 0.8538, 0.8359, 0.9265], ["O", 0.3568, 0.1887, 0.9645], ["O", 0.2485, 0.8648, 0.8113], ["O", 0.9381, 0.3354, 0.8591], ["O", 0.5752, 0.8149, 0.9106], ["O", 0.6733, 0.0118, 0.8711], ["Al", 0.1559, 0.1682, 0.6637], ["O", 0.2452, 0.8, 0.7558], ["O", 0.3685, 0.3945, 0.8557], ["Al", 0.9923, 0.638, 0.9411], ["Al", 0.3929, 0.8793, 0.7868], ["Al", 0.2328, 0.3606, 0.784], ["O", 0.5052, 0.4923, 0.6496], ["O", 0.006, 0.0149, 0.6491], ["O", 0.9315, 0.6247, 0.7649], ["Sm", 0.4308, 0.0332, 0.8519], ["O", 0.1796, 0.3481, 0.9648], ["O", 0.8584, 0.2007, 0.9631], ["Al", 0.2802, 0.8639, 0.7174], ["Al", 0.0016, 0.6823, 0.6712], ["Al", 0.3562, 0.3393, 0.9408], ["O", 0.8365, 0.1901, 0.6474], ["O", 0.6673, 0.3185, 0.9629], ["O", 0.998, 0.0238, 0.9624], ["Al", 0.2825, 0.1332, 0.9031], ["Sm", 0.0859, 0.5405, 0.7525], ["Al", 0.2648, 0.2176, 0.8396], ["O", 0.4541, 0.2784, 0.9158], ["O", 0.4854, 0.0632, 0.7735], ["O", 0.3107, 0.1686, 0.6477], ["O", 0.849, 0.6581, 0.9618], ["O", 0.2543, 0.0977, 0.765], ["O", 0.0454, 0.3508, 0.9203], ["O", 0.3465, 0.6315, 0.718], ["O", 0.8929, 0.0952, 0.7112], ["Al", 0.343, 0.517, 0.8788], ["Sm", 0.0837, 0.8763, 0.7788], ["O", 0.7083, 0.834, 0.8252], ["O", 0.1556, 0.6314, 0.9179], ["Al", 0.6864, 0.0145, 0.9119], ["O", 0.9086, 0.8536, 0.7452], ["O", 0.9846, 0.8143, 0.8272], ["O", 0.4354, 0.4941, 0.7958], ["O", 0.3926, 0.1843, 0.8221], ["Sm", 0.6876, 0.9998, 0.679], ["Al", 0.492, 0.6768, 0.9416], ["O", 0.8197, 0.1214, 0.8159], ["Al", 0.4943, 0.1519, 0.9394], ["Sm", 0.4686, 0.1512, 0.6775], ["Al", 0.8206, 0.9469, 0.7355], ["Al", 0.6361, 0.826, 0.8672], ["O", 0.8648, 0.0522, 0.9166], ["O", 0.0202, 0.777, 0.9131], ["O", 0.3395, 0.0049, 0.9136], ["O", 0.6479, 0.5827, 0.7388], ["O", 0.0615, 0.2711, 0.7582], ["O", 0.6864, 0.5735, 0.8317], ["Al", 0.297, 0.1826, 0.7289], ["Al", 0.1766, 0.5043, 0.9431], ["O", 0.4881, 0.267, 0.7205], ["Sm", 0.6535, 0.222, 0.7431], ["O", 0.1493, 0.6983, 0.6988], ["O", 0.1412, 0.8191, 0.6492], ["O", 0.4962, 0.0145, 0.9632], ["O", 0.1863, 0.5154, 0.868], ["Al", 0.0576, 0.2554, 0.718], ["O", 0.1475, 0.7961, 0.9625], ["O", 0.1594, 0.4756, 0.7979], ["O", 0.6595, 0.1622, 0.9189], ["O", 0.6534, 0.8015, 0.9628], ["O", 0.8718, 0.6364, 0.7014], ["O", 0.8823, 0.4667, 0.9155], ["O", 0.6703, 0.332, 0.6474], ["O", 0.4879, 0.5023, 0.9627], ["Al", 0.5052, 0.5378, 0.8321], ["O", 0.8445, 0.6701, 0.6481], ["O", 0.4847, 0.6576, 0.8578], ["O", 0.974, 0.502, 0.6514], ["O", 0.6686, 0.8201, 0.6496], ["O", 0.0144, 0.5006, 0.9652], ["Al", 0.0193, 0.1828, 0.938], ["O", 0.1803, 0.2064, 0.7026], ["Al", 0.2015, 0.818, 0.908], ["Al", 0.2239, 0.5827, 0.6875], ["Al", 0.418, 0.1741, 0.7851], ["Sm", 0.7708, 0.4318, 0.8133], ["O", 0.1584, 0.3201, 0.6486], ["Al", 0.8364, 0.6644, 0.7381], ["Sm", 0.6625, 0.6388, 0.6808], ["O", 0.5132, 0.9277, 0.8193], ["O", 0.3586, 0.5167, 0.9183], ["O", 0.4753, 0.9332, 0.7129], ["O", 0.2284, 0.0889, 0.8669], ["O", 0.3301, 0.3538, 0.7505], ["O", 0.2268, 0.8143, 0.8694], ["Al", 0.8038, 0.3112, 0.9398], ["Al", 0.9047, 0.1978, 0.7819], ["O", 0.0768, 0.4206, 0.7058], ["Al", 0.8112, 0.7604, 0.8402], ["Al", 0.8219, 0.3327, 0.6646], ["O", 0.5143, 0.0045, 0.6487], ["O", 0.6593, 0.2377, 0.8417], ["O", 0.723, 0.2341, 0.6956], ["O", 0.1556, 0.2287, 0.8124]]}, "definitions": "The barrier for holes is the channel's valence edge less the insulator's, and that for electrons is the insulator's conduction edge less the channel's. By our own rule, the glass's valence edge passes over one filled level for every 20 anions, which in oxides usually puts it 0.2 to 0.7 eV under the highest, and with nitrogen can put it further. Its conduction edge passes over up to as many empty levels that are spread over fewer than ten atoms.", "run_times": ["r²SCAN and HSE06 on the channel's crystal in our DFT code (8 atoms): 8 s on 16 vCPUs (Intel Xeon).", "melt, quench and vibrations of the glass with PET-MAD, 6 runs (115 atoms): 1,378 to 2,561 s each on 4 vCPUs (AMD EPYC).", "r²SCAN relaxation of the glass in our DFT code, 6 runs (115 atoms): 91 to 213 s each on 16 vCPUs (AMD EPYC, Intel Xeon).", "levels of the glass in our DFT code, once with HSE06 and twice with dielectric-dependent PBE0, 6 runs (115 atoms): 148 to 347 s each on 16 vCPUs (AMD EPYC, Intel Xeon).", "melt and quench of the insulator on the channel with PET-MAD, 10 runs (290 atoms): 529 to 1,495 s each on 16 vCPUs (AMD EPYC, Intel Xeon).", "r²SCAN relaxation of the stack in our DFT code, 10 runs (386 atoms): 174 to 609 s each on 16 vCPUs (Intel Xeon)."]}